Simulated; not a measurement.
{"formula": "Ba8Sb4H2O", "space_group": "I4/mmm", "property": "dielectric response", "method": {"name": "r²SCAN perturbation theory for the field, and r²SCAN+rVV10 finite displacements for the vibrations, at 0 K", "program": "dft", "known_error": "In our tests against measurements, in r²SCAN, electronic permittivities of main-group and closed-shell compounds were typically 4% too high (65 crystals), but no tested crystal was molecular or hydrogen-bonded."}, "notes": ["In our tests on crystals that have gaps under 1.5 eV and no Pb or Bi, the electronic permittivity was up to 40% off.", "The indices and the reflectance, at normal incidence, hold well below the gap and above the vibrations, and the polarisability is by Clausius and Mossotti's relation. A single permittivity is a mean over directions, and the single index and the reflectance follow from the mean electronic permittivity. The principal indices are listed lowest first, and the birefringence is their spread.", "Tensors have x along a and y in the plane of a and b, and a Born tensor is that of the atom at its site's listed position, with a row for each direction of the field. An element's sites are numbered in the structure's order.", "The listed frequencies are harmonic, at Γ and transverse, with each degenerate set given once, and a negative one is imaginary. Stability away from Γ wasn't calculated.", "The values leave out spin–orbit coupling.", "The remaining notes are on the crystal's structure and ground state.", "Without spin–orbit coupling, a narrow gap in r²SCAN+rVV10 of a compound of Sb, Te, Hg or Tl can be too wide as well as too narrow.", "With spin–orbit coupling a gap in r²SCAN+rVV10 is usually too narrow, so it needn't be nearer the real one than the gap without."], "caution": "Some of these results are doubtful; see the notes after them.", "structure": {"cell": {"a": 5.182, "c": 37.761}, "sites": [["Ba", "4c", 0, 0.5, 0], ["Ba", "4d", 0, 0.5, 0.25], ["Ba", "4e", 0, 0, 0.0846], ["Ba", "4e", 0, 0, 0.3407], ["Sb", "4e", 0, 0, 0.1798], ["Sb", "4e", 0, 0, 0.433], ["O", "2a", 0, 0, 0], ["H", "4e", 0, 0, 0.2711]], "relaxed_in": "r²SCAN+rVV10", "starting_structure": "a calculated one from the Materials Project"}, "values": {"static_permittivity": null, "electronic_permittivity": 8.05, "ionic_permittivity": null, "refractive_index": 2.84, "principal_refractive_indices": [2.783, 2.864, 2.864], "birefringence": 0.081, "reflectance_below_the_gap": 0.229, "electronic_polarisability_Å3_per_formula_unit": 84.9, "static_permittivity_tensor": null, "electronic_permittivity_tensor": [[8.2, 0, 0], [0, 8.2, 0], [0, 0, 7.74]], "born_charges_e": [{"site": "Ba1", "mean": 2.6, "tensor": [[2.7, 0, 0], [0, 2.8, 0], [0, 0, 2.3]]}, {"site": "Ba2", "mean": 2.1, "tensor": [[2.21, 0, 0], [0, 2.21, 0], [0, 0, 1.89]]}, {"site": "Ba3", "mean": 2.61, "tensor": [[2.62, 0, 0], [0, 2.62, 0], [0, 0, 2.6]]}, {"site": "Ba4", "mean": 2.55, "tensor": [[2.6, 0, 0], [0, 2.6, 0], [0, 0, 2.47]]}, {"site": "Sb1", "mean": -3.32, "tensor": [[-3.34, 0, 0], [0, -3.34, 0], [0, 0, -3.3]]}, {"site": "Sb2", "mean": -3.62, "tensor": [[-3.63, 0, 0], [0, -3.63, 0], [0, 0, -3.61]]}, {"site": "O", "mean": -3.17, "tensor": [[-3.53, 0, 0], [0, -3.53, 0], [0, 0, -2.46]]}, {"site": "H", "mean": -1.34, "tensor": [[-1.44, 0, 0], [0, -1.44, 0], [0, 0, -1.12]]}], "infrared_active_frequencies_cm-1": [-92, 25, 55, 59, 64, 78, 81, 97, 104, 104, 124, 149, 231, 708, 879], "permittivity_that_each_adds": null, "other_optical_frequencies_cm-1": [36, 52, 53, 54, 64, 72, 83, 90, 101, 107, 135, 724, 861], "highest_polar_longitudinal_frequency_cm-1": 896}, "ground_state": {"method": "r²SCAN+rVV10", "program": "dft", "energy_above_hull_meV_per_atom": 6, "magnetic_order": "none"}, "notes_on_the_results": {"notes": ["The least direct gap is only 0.90 eV in r²SCAN+rVV10, whose gaps are usually too narrow, so the electronic permittivity and the figures that grow with it may be too large. In our tests r²SCAN's ε∞ was 7% above measurement in GaAs, but 29% in Cu₂O, whose band edge has d states.", "The static permittivity is too unsure to count as a result. A vibration at Γ is imaginary, at 92i cm⁻¹, so in r²SCAN+rVV10 the crystal would distort, unless zero-point motion or heat holds it. The ions' response holds only at a minimum. Moving the atoms along the vibration at 92i cm⁻¹ would lower the space group to I4mm. From the electrons and the real vibrations alone, the static permittivity would be 22.5 in the plane of a and b and 13.7 along c, with a mean of 19.6. That leaves out a polar vibration that came out imaginary or at zero, so a real crystal's value may be far higher for a field along that vibration's dipole.", "The lowest optical vibration's kinetic energy is 69% O and 29% Ba, and the highest one's 100% H.", "By site, the lowest vibration's kinetic energy is 69% O and 21% Ba3.", "The structure's symmetry forbids piezoelectricity."]}, "run_times": {"this_property": ["r²SCAN+rVV10 finite-difference Γ-point phonons with their ground state (15 atoms, 49 k-points): 2.9 min on 16 vCPUs (Intel Xeon).", "r²SCAN DFPT permittivity and Born charges with their ground state (15 atoms, 49 k-points, 200-point k-mesh for the density and further k-points of its own for the field's response): 92 s on 16 vCPUs (AMD EPYC).", "Together these used 71 vCPU-minutes."]}}